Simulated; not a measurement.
{"film": "amorphous InGaZnO₄ of low density (5.24 g/cm³)", "defect": "one added H", "method": "Plane-wave PAW DFT in VASP 6.6.1, with the potentials In_d, Ga_d_GW, Zn, O and H, at 450 eV, in a periodic amorphous cell of about 72 metal atoms, made self-consistent at the one k-point (¼, ¼, ¼). Each run begins with a rough one in PBEsol, which in a charged cell gives a BRMIX warning, as it starts from neutral atoms. Every run is a single point at a structure that r²SCAN relaxed in our DFT code, in a cell that a learned potential had quenched. A defect's structure is a minimum from a search about one site. It needn't be the lowest there, nor its charge the stable one. The cell has one defect for about 100 O, and a uniform background cancels any charge. Its O are matched to the perfect film's by the least movement, which also names any vacant site, and a distance from the defect is from the nearest of that site and its H. r²SCAN and LAK are meta-GGAs, and HSE06 is a screened hybrid. A quadrupole coupling, as NMR sees it, is C_Q = eQV_zz/h, where V_zz is the largest principal value in size of the electric field gradient at the nucleus, with the atoms at rest and no spin. η is that tensor's asymmetry, from 0 to 1, and near 1 the sign of C_Q means little. Q is 2.85783 for ²H, −25.58 for ¹⁷O, 772 for ¹¹⁵In, 107 for ⁷¹Ga and 122 for ⁶⁷Zn, in mb (Pyykkö, Mol. Phys. 116, 1328, 2018), the last good to 8%. The cores are frozen, so their polarisation is left out. The atoms described are any H, any hydroxyl's O, the nearest metal to any H on metal and, where electrons are trapped, the nearby metal or pair of metals whose spheres gain most s electrons in r²SCAN. Beside an H, those must also match the metals that hold the electrons in our DFT code. If that leaves no O or no metal, the most changed one is added, which is that within 4 Å whose 1s level the defect moves most, up or down. In, Ga and Zn count as bonded to O within 2.65, 2.35 and 2.5 Å, and to H within 2.45, 2.2 and 2.25, and H to O within 1.3.", "film's_making": "The film is modelled by 8 cubic, periodic and stoichiometric cells of 168 atoms, with no surface and no hydrogen of their own. A learned potential cooled each from a melt, at 10 K/ps from 1,900 to 700 K, in a swollen box that it then released, which left it less dense, with wider voids. r²SCAN relaxed the cells to zero pressure, though a cube keeps a shear stress of about 1 GPa, and aged them: it put a vacancy (neutral, and +2) or a proton at each O, or a hydride beside each metal atom, relaxed, undid that and relaxed again, and kept any form that was over 0.04 eV lower with no O–O or metal–metal bond. A wider search can still find lower ones. A sputtered or ALD film isn't made so, and its structure may differ.", "known_errors": "Against PySCF's r²SCAN with all electrons in 11 small molecules, the gradients at In, Ga and Zn were on average 10 to 12% too small with the usual potentials, and 2 to 4% with semicore ones, which free the next s and p shells. With either they were about 4% too small at O, and 3% too large at H. In four cells of amorphous InGaZnO₄, semicore potentials raised In's by 10%, Ga's by 9% and Zn's by 4%. No value here is corrected for that. In five defects' cells with the usual potentials, a cutoff of 600 eV or four k-points moved an element's in r²SCAN by under 1% on average. No larger cell was tried, and no second code has repeated a film.", "lab_check": "Against seven measured couplings of Zn, Ga and O in crystalline oxides and hydroxides, r²SCAN's median miss was 20%, which misses our bar of 15%, LAK's 20% and HSE06's 18%. r²SCAN's were 20 to 26% too small at three Ga, 43% at the one Zn, and up to 17% too large at three O. With semicore potentials, which we tried afterwards, its median miss was 18%. We found none at In or H, or in a film.", "series": "Quadrupole couplings: added H atoms in amorphous InGaZnO₄ of low density (5.24 g/cm³)", "cell": {"name": "cell 3, site 144", "atoms_with_no_defect": "In24 Ga24 Zn24 O96", "side_Å": 13.47, "film's_density_g/cm³": 5.24}, "charge": "−1", "hydrogen_is": "a hydroxyl", "atoms_within_4_Å_of_the_defect_or_described_below,_by_their_numbers_in_this_cell,_xyz_in_Å": "H 168: 0.00 0.00 0.00; O 144: -0.13 -0.44 0.87; O 74: -1.05 1.14 -1.22; Zn 54: -2.06 -0.72 0.82; O 80: 2.07 0.95 -1.15; Zn 59: 0.51 1.03 2.33; In 19: 1.36 -1.84 1.72; In 4: 0.62 2.06 -2.16; O 163: 2.34 0.03 2.05; O 131: -1.49 1.86 2.02; O 85: -2.81 -1.21 -0.81; In 15: -1.70 2.77 0.00; Zn 51: -2.58 0.32 -2.05; O 103: 2.52 -2.52 0.18; In 7: 3.50 0.70 0.36; O 120: 1.82 -1.77 -2.69; O 108: 0.33 3.64 -0.86; In 17: -0.08 -1.06 -3.63; O 125: -0.77 -2.66 -2.63; O 119: -2.97 -0.46 2.48; O 153: 0.90 2.93 2.42; In 20: 0.28 -1.94 4.28", "about_this_form": ["Its H is bonded as at charge +1, and metals nearby trap the two further electrons. Except in Ga-rich films with no In, such forms nearly always lie over their site's form at +1 in HSE06, even with the Fermi level at the conduction edge."], "nuclei": [{"nucleus": "²H of atom 168", "is": "a hydroxyl's H", "neighbours_(and_how_many_O_each_metal_has)": "nearest O at 0.984 and 1.97 Å; its O has Zn at 1.96 Å (3 O), Zn at 2.16 Å (5 O), In at 2.22 Å (3 O)", "C_Q_MHz": {"r²SCAN": 0.244, "LAK": 0.244, "HSE06": 0.246}, "η": {"r²SCAN": 0.03, "LAK": 0.03, "HSE06": 0.03}}, {"nucleus": "¹⁷O of atom 144", "is": "a hydroxyl's O", "neighbours_(and_how_many_O_each_metal_has)": "Zn at 1.96 Å (3 O), Zn at 2.16 Å (5 O), In at 2.22 Å (3 O); H at 0.984 Å", "from_the_defect_Å": 0.98, "in_the_perfect_film": "Zn at 1.96 Å (3 O), In at 2.12 Å (4 O), In at 2.18 Å (5 O), Zn at 2.22 Å (5 O)", "moved_from_there_Å": 1.63, "in_the_perfect_film_in_r²SCAN": {"C_Q_MHz": 2.78, "η": 0.86}, "C_Q_MHz": {"r²SCAN": -4.87, "LAK": -5.1, "HSE06": -4.93}, "η": {"r²SCAN": 0.36, "LAK": 0.3, "HSE06": 0.39}}, {"nucleus": "¹¹⁵In of atom 19", "is": "a metal with a share of the trapped electrons", "neighbours": "O at 2.04, 2.13 and 2.22 Å; nearest metal In at 2.78 Å", "from_the_defect_Å": 2.87, "in_the_perfect_film": "O at 1.99, 2.11, 2.12 and 2.14 Å; nearest metal In at 3.11 Å", "moved_from_there_Å": 0.53, "s_electrons_gained_in_r²SCAN": 0.14, "in_the_perfect_film_in_r²SCAN": {"C_Q_MHz": -297, "η": 0.89}, "C_Q_MHz": {"r²SCAN": -373, "LAK": -376, "HSE06": -401}, "η": {"r²SCAN": 0.85, "LAK": 0.83, "HSE06": 0.82}}, {"nucleus": "¹¹⁵In of atom 20", "is": "a metal with a share of the trapped electrons", "neighbours": "O at 2.06, 2.10, 2.24 and 2.60 Å; nearest metal In at 2.78 Å", "from_the_defect_Å": 4.71, "in_the_perfect_film": "O at 2.02, 2.18, 2.20, 2.21 and 2.24 Å; nearest metal Ga at 3.07 Å", "moved_from_there_Å": 0.48, "s_electrons_gained_in_r²SCAN": 0.1, "in_the_perfect_film_in_r²SCAN": {"C_Q_MHz": -194, "η": 0.43}, "C_Q_MHz": {"r²SCAN": -226, "LAK": -233, "HSE06": -244}, "η": {"r²SCAN": 0.96, "LAK": 0.93, "HSE06": 0.92}}], "other_atoms_within_4_Å": {"columns": "the atom (and its neighbours), its distance from the defect in Å, C_Q in MHz in the perfect film in r²SCAN, the same here in r²SCAN, LAK and HSE06, and η here in r²SCAN", "rows": ["O 74 (In2Zn) 1.97 3.91 3.05 2.82 3.20 0.13", "Zn 54 (3 O) 2.33 46.3 54.2 54.9 54.3 0.29", "O 80 (In3) 2.55 -4.96 -4.59 -4.21 4.85 0.99", "Zn 59 (5 O) 2.59 23.7 -14.5 -14.6 -15.0 0.79", "In 4 (5 O) 3.05 -214 -226 -223 -239 0.62", "O 163 (In3Zn) 3.11 1.14 -1.15 -1.06 -1.24 0.65", "O 131 (InGa2Zn) 3.13 1.03 1.23 1.14 1.28 0.89", "O 85 (GaZn2) 3.16 5.04 4.12 3.82 4.27 0.53", "In 15 (6 O) 3.25 239 217 214 229 0.65", "Zn 51 (4 O) 3.31 13.3 -10.0 -10.2 -10.3 0.85", "O 103 (InGaZn) 3.57 5.81 5.30 4.85 5.52 0.47", "In 7 (5 O) 3.59 -278 -273 -267 -290 0.68", "O 120 (In2Ga) 3.70 4.59 4.62 4.16 4.89 0.87", "O 108 (In3Zn) 3.75 2.59 2.66 2.48 2.74 0.77", "In 17 (5 O) 3.78 -351 -346 -345 -366 0.63", "O 125 (In2Ga) 3.82 4.33 4.25 3.85 4.49 0.67", "O 119 (Ga2Zn) 3.89 3.85 4.36 4.04 4.53 0.45", "O 153 (GaZn2) 3.91 4.53 4.21 3.95 4.35 0.61"]}, "run_times": ["r²SCAN ground state, with core levels and field gradients, in VASP, 2 runs (168 to 169 atoms): 925 to 1,035 s each on 16 vCPUs (AMD EPYC, Intel Xeon).", "LAK ground state, with core levels and field gradients, in VASP (169 atoms): 792 s on 16 vCPUs (AMD EPYC).", "HSE06 ground state, with core levels and field gradients, in VASP (169 atoms): 3,851 s on 16 vCPUs (AMD EPYC)."]}